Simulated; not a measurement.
{"formula": "GdCoGe", "space_group": "Pnma", "property": "Bader charges", "method": {"name": "r²SCAN, with Bader's analysis of the density", "program": "our DFT code", "known_error": "In our tests on over 100 crystals, our DFT code's and VASP's mean charges of an element differed by 0.01 e in the median, and by about 0.3 e at most, in perchlorates, where our DFT code's match a calculation with all the electrons."}, "notes": ["A Bader charge is not an oxidation state: in a salt it's usually smaller, and in an alloy it also counts how the atoms share the space.", "Our own script averages the atoms' charges, and gives any maximum of the density on a bond between two like atoms of a non-metal or metalloid to those atoms.", "Electrons between the atoms, as in an electride, count as an atom's unless the density has a maximum there.", "The remaining notes are on the crystal's structure and ground state.", "r²SCAN puts the magnetic metals Cr, Fe and Co too low in energy beside many of their compounds, so one that has been made can seem unstable, most of all where that element is among its competing phases.", "r²SCAN can give a metal moments that are too large, or that the real one lacks, and can choose the wrong order."], "caution": "The crystal's structure or ground state is in some doubt; see the notes after the results.", "structure": {"cell": {"a": 7.084, "b": 4.301, "c": 7.192}, "sites": [["Gd", "4c", 0.018, 0.25, 0.1995], ["Co", "4c", 0.3455, 0.25, 0.9373], ["Ge", "4c", 0.2019, 0.25, 0.6016]], "relaxed_in": "r²SCAN", "starting_structure": "a calculated one from the Open Quantum Materials Database"}, "values": {"mean_charges_e": {"Gd": 1.43, "Co": -0.42, "Ge": -1.01}, "mean_basin_volumes_Å3": {"Gd": 17.5, "Co": 15.8, "Ge": 21.5}}, "ground_state": {"method": "r²SCAN", "program": "our DFT code", "energy_above_hull_meV_per_atom": 37, "magnetic_order": "antiferromagnetic"}, "notes_on_the_results": {"notes": ["The remaining notes are on the crystal's structure and ground state.", "Another structure of this formula, one built by analogy with a form of CeCoGe, in space group P4/nmm, lies 20 meV per atom below the crystal.", "In its magnetic order, a distortion strains the crystal by up to 0.4% and shifts atoms by up to 0.01 Å, which is averaged out in the structure that is given."]}, "run_times": {"this_property": ["Our DFT code, r²SCAN single point with Bader charges (24 atoms, 192 k-points, spin-polarised): 2.9 min on 16 vCPUs (AMD EPYC)."]}}